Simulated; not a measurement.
{"formula": "V2RhPd2", "space_group": "I4/mmm", "property": "altermagnetism and spin splitting", "method": {"name": "r²SCAN", "program": "dft", "known_error": "Its classing of a given order agreed with a second analysis for all 137 antiferromagnets in our tests, so it is as sure as the calculated order and structure."}, "notes": ["In the calculated order, spins are opposed in all of the V–V pairs at 2.72 Å and in none at 3.60 Å. The real crystal's pattern can be another."], "caution": "The crystal's structure or ground state is in some doubt; see the notes after the results.", "values": {"is_altermagnet": false, "largest_spin_moment_within_a_sphere_μB": 0.9}, "structure": {"cell": {"a": 2.722, "c": 18.93}, "sites": [["V", "4e", 0, 0, 0.405], ["Rh", "2a", 0, 0, 0], ["Pd", "4e", 0, 0, 0.1945]], "relaxed_in": "r²SCAN", "starting_structure": "a calculated one from the Alexandria database"}, "ground_state": {"method": "r²SCAN", "program": "dft", "energy_above_hull_meV_per_atom": 24, "magnetic_order": "antiferromagnetic"}, "notes_on_the_results": {"notes": ["It isn't an altermagnet, since a translation takes one spin's atoms to the other's, which makes the two spins' bands the same at every k-point. None of the orders that were searched is one.", "The remaining notes are on the crystal's structure and ground state.", "Only some starts reach its moments, and DFT often gives such a metal moments that the real one lacks, so this one's may not be real."]}}